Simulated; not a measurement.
{"formula": "MnSn3Br6Cl2", "space_group": "C2/m", "property": "orbital make-up of the electronic states", "method": {"name": "r²SCAN+U+rVV10 (U = 1.7 eV on Mn), with Löwdin's projections of the states", "program": "our DFT code", "known_error": "In our tests on eleven compounds of Cr to Ni, VASP's U, which acts on other orbitals than our DFT code's, gave the d states 1 to 9 points more of the valence edge, in one made the lowest empty state another band's, and moved the d states' centre up by up to 0.4 eV and the anion's p down by up to 0.6 in the five where those were compared, while another choice of orbitals often changes a share by 10 to 60% of itself."}, "notes": ["Our DFT code projects the states on free atoms' orbitals, made orthogonal by Löwdin's method, and our own script averages over energy, so counts and shares are approximate.", "A shell's centre is the mean energy of the middle 80% of its filled states, over all its element's atoms, and its marks are the means around their 10% and 90% points. Its count includes its share of the bonds, so a formally empty shell has one too.", "The U lowers the filled states of the shell that it acts on and raises the empty ones, so these figures depend on its size.", "The shares of the highest filled and the lowest empty state are means over any states that are degenerate with them. Those within 0.3 eV can differ, since a flatter band nearby can outweigh that state.", "The rest of the states lies in shells that aren't named, such as most elements' outer s, or in no orbital, as between the atoms. Most metals' empty p shells aren't projected on, so their neighbours' counts and shares take in part of that weight.", "These states are calculated without spin–orbit coupling, which would split Br 4p and Sn 5p.", "The remaining notes are on the crystal's structure and ground state.", "In our tests on five chlorides and bromides, the gap in r²SCAN with a U was up to 1.5 eV too narrow.", "r²SCAN+U+rVV10 can choose the wrong magnetic order, or give one to a crystal that really has none."], "structure": {"cell": {"a": 14.438, "b": 8.205, "c": 6.354, "beta": 92.74}, "sites": [["Mn", "2a", 0, 0, 0], ["Sn", "2d", 0, 0.5, 0.5], ["Sn", "4e", 0.25, 0.25, 0], ["Br", "4i", 0.1449, 0, 0.7491], ["Br", "8j", 0.0817, 0.2359, 0.2455], ["Cl", "4i", 0.3297, 0, 0.2608]], "relaxed_in": "r²SCAN+U+rVV10 (U = 1.7 eV on Mn)", "starting_structure": "a calculated one from the Alexandria database"}, "values": {"filled_shells": {"Mn 3d": {"electrons_per_atom": 5.2, "centre_eV": -3.98, "lower_mark_eV": -4.7, "upper_mark_eV": -1.9}, "Sn 5s": {"electrons_per_atom": 2.0, "centre_eV": -5.16, "lower_mark_eV": -7.8, "upper_mark_eV": -0.5}, "Sn 5p": {"electrons_per_atom": 1.4, "centre_eV": null, "lower_mark_eV": null, "upper_mark_eV": -2.3}, "Br 4p": {"electrons_per_atom": 5.4, "centre_eV": -2.66, "lower_mark_eV": -4.5, "upper_mark_eV": -1.1}, "Cl 3p": {"electrons_per_atom": 5.4, "centre_eV": -3.11, "lower_mark_eV": -5.1, "upper_mark_eV": -1.7}}, "shares_within_0.3_eV_of_the_valence_band_top_percent": {"Br 4p": 47, "Sn 5s": 32, "Cl 3p": 16, "Sn 5p": 2, "Mn 3d": 1, "the rest": 2}, "shares_within_0.3_eV_of_the_conduction_band_bottom_percent": {"Sn 5p": 76, "Br 4p": 5, "Mn 3d": 2, "Cl 3p": 2, "the rest": 14}, "shares_of_the_highest_filled_state_percent": {"Br 4p": 47, "Sn 5s": 34, "Cl 3p": 17, "Sn 5p": 1, "the rest": 1}, "shares_of_the_lowest_empty_state_percent": {"Sn 5p": 84, "Cl 3p": 1, "Br 4p": 1, "the rest": 13}}, "ground_state": {"method": "r²SCAN+U+rVV10", "program": "our DFT code", "energy_above_hull_meV_per_atom": 77, "magnetic_order": "antiferromagnetic"}, "notes_on_the_results": {"notes": ["Part of Sn 5p lies far down, among the s bands, which pull its lower mark down to −15.1 eV, and can pull its centre too, which comes out at −4.95 eV, so neither is given as a value.", "Energies are from the valence-band top, and states are counted down to −12 eV, or −17 for Sn 5s, Sn 5p, Br 4p and Cl 3p. A shell may have gaps between its marks, so its centre is a mean and needn't be a level. Weight in a distant band can pull a mark far out, and the centre too."]}, "run_times": {"this_property": ["Our DFT code, r²SCAN+U+rVV10 single point with density of states (24 atoms, 4×4×4 k-mesh, 8×8×8 k-mesh for the density of states, spin-polarised): 4.3 min on 16 vCPUs (Intel Xeon)."]}}